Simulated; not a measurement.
{"formula": "Ba2Mg", "space_group": "P4/mmm", "property": "optical response and colour of a metal", "method": {"name": "r²SCAN", "program": "dft", "known_error": "In our tests on 21 metals, its reflectance near 633 nm missed the measured one by 4 percentage points in the median, but by 19 to 28 in copper, TiN and AuAl₂, and in an earlier test by 38 in VN."}, "notes": ["The spectrum is that of independent particles, without local fields or spin–orbit coupling. The free electrons' damping isn't calculated, but taken as 0.1 eV. The transitions between bands are smeared by 0.1 eV, and their lifetimes, which would smooth peaks and dips, are left out.", "A reflectance is a flat surface's at normal incidence, and the colour is that of its mirror reflection in daylight. They and ε are means over polarisations. The film is free-standing and has that mean ε, and the sunlight is AM1.5G. The sphere is far smaller than the wavelength, and a value for a range is a mean over photon energy. The dip is the lowest clear local minimum from 390 to 750 nm, and its place is only rough.", "These are the figures of the magnetic order that is given, and can change much with that order. The plasma energy and colour can be far off if the moments are false.", "The lowest plasmon is taken as the first energy at which ε₁ rises through zero with an ε₂ under 2, or under 5 if that zero is sharp. The strongest peak of energy loss can lie far higher."], "caution": "The crystal's structure or ground state is in some doubt; see the notes after the results.", "structure": {"cell": {"a": 4.363, "c": 15.952}, "sites": [["Ba", "1a", 0, 0, 0], ["Ba", "1d", 0.5, 0.5, 0.5], ["Ba", "2g", 0, 0, 0.2766], ["Mg", "2h", 0.5, 0.5, 0.1389]], "relaxed_in": "r²SCAN", "starting_structure": "a calculated one from the Alexandria database"}, "values": {"unscreened_plasma_energy_of_free_electrons_eV": 2.55, "least_unscreened_plasma_energy_over_polarisations_eV": 1.85, "polarisation_of_plasmon_and_onset": "across c", "lowest_plasmon_eV": 7.17, "interband_onset_eV": null, "reflectance_percent": {"450 nm": 49, "550 nm": 50, "633 nm": 50, "650 nm": 50}, "permittivity_at_633_nm": {"ε1": -3.0, "ε2": 10}, "dip_in_reflectance": {"wavelength_nm": 410, "reflectance_percent": 48}, "interband_ε2": {"0.5 eV": 54, "0.75 eV": 31, "1 eV": 26, "1.25 eV": 15, "1.5 eV": 11, "2 eV": 9.8, "3 eV": 5.7, "5 eV": 1.8}, "plasmonic_quality_−ε1/ε2_at_633_nm": 0.3, "colour_CIELAB": {"L*": 76, "a*": -2, "b*": 1, "C*": 2}, "sunlight_absorbed_by_an_opaque_piece_percent": 43, "daylight_through_a_10_nm_film_percent": 42, "width_of_hyperbolic_range_eV": 0.0, "absorption_of_a_small_sphere_in_water_um2_per_um3": {"400 to 700 nm": 36, "700 to 1350 nm": 10}, "mean_interband_ε2_from_800_to_2500_nm": 25}, "ground_state": {"method": "r²SCAN", "program": "dft", "energy_above_hull_meV_per_atom": 16, "magnetic_order": "ferromagnetic", "kind_of_order_is_decided_in_this_method": false}, "notes_on_the_results": {"notes": ["The free electrons' plasma energy is 2.55 eV (2.8 across c and 1.9 along c). The plasmon is given for light polarised across c, where the crystal conducts best. With the transitions between bands, the lowest plasmon lies at 7.17 eV, where that polarisation's ε₁ rises through zero and ε₂, with the free electrons' part, is 0.43. By axis, the lowest plasmons are: 7.17 eV across c and 7.34 eV (a zero at 0.20 eV is too damped) along c.", "For light polarised across c, the ε₂ of the transitions between bands is already over 1 at 0.3 eV, the lowest energy that is looked at, so no onset is given. A clear window, in which it stays under 1 just above the plasmon, is looked for only where the plasmon lies under 5 eV.", "Between 0.5 and 5 eV, a small sphere of it in water absorbs with its most prominent peak at 3.78 eV, where its cross-section for each volume is 137 μm² per μm³ and ε is −2.7 + 2.6i for the polarisation that absorbs most. The sphere's plasmon needs ε₁ near −3.5 and a small ε₂.", "From 7.18 eV to 7.33 eV, ε₁ is negative for one polarisation and positive for another, and that is the widest of several such stretches. But to count as hyperbolic it has to be larger in size than ε₂ in both, and no such range is 0.05 eV wide. Within that stretch it comes nearest at 7.23 eV, where ε is 0.03 + 0.43i across c and −0.04 + 0.57i along c.", "The remaining notes are on the crystal's structure and ground state.", "Another structure of this formula, one built by analogy in space group I4/mmm, lies 9 meV per atom below the crystal.", "The magnetic order is undecided, since a rougher run with opposed spins, which are slight within the atomic spheres, ended near or below parallel spins and wasn't followed up. DFT often gives a metal weak moments that the real one lacks, so this one's may not be real."]}, "run_times": {"this_property": ["r²SCAN single point with independent-particle optics (6 atoms, 288 k-points, 130 bands, k·p interpolation between the k-points, spin-polarised): 2.8 min on 4 vCPUs (AMD EPYC)."]}}